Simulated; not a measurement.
{"material": "amorphous SiO₂/largely crystalline HfO₂ with an oxide layer of 75% Gd and 25% Zr", "family": "dipole layers between amorphous silica and largely crystalline hafnia", "design": {"dopant": "Zr", "codopant": "Gd", "share": 75}, "added_cations_1e14_per_cm2": {"Gd": 5.44, "Zr": 1.81}, "method": "Learned potentials made this structure. NEP89 quenched the two films, and PET-MAD relaxed them, and then, with every mass set to 25 u, melted the middle of the stack at 5000 K, held it at 3200 K for 4.5 ps, cooled it to 1400 K in 9 ps and then to 100 K, and relaxed it. r²SCAN in VASP at 420 eV (PAW, Γ point, dipole correction) then relaxed it for up to 12 steps, towards 0.12 eV/Å. Atoms tagged 0 stayed where the potentials put them, and those tagged 2 moved as one body. A threshold shift is the vacuum step of a blank, which is the same stack with a layer of HfO₂, less this stack's. The learned potential is poor for open 4f shells, so it melted Y in place of Gd, and only the DFT relaxation tells the two apart. There Gd is trivalent, with its 4f electrons held in the core, so their levels are left out of the gap. Our DFT code has no PAW file of Eu, Gd or Yb with 4f in the core, so VASP calculated these cells. The undoped ones are our DFT code's.", "check_against_measurements": "This method missed its check: for six elements, differences between mean shifts were 0.32 V off, where 0.25 was allowed and predicting no change gives 0.44. That supports a large change's direction, and not its size. The other quantities are unchecked. Measured with Gd alone, in other stacks: about −0.35 V from a cap of unknown dose, though +0.11 V without the gate's silicon overlayer (Caraveo-Frescas et al., Applied Physics Letters, 2012). No measured shift was compared for Zr.", "limits": "There is no silicon channel, gate metal or fixed charge, and the layer was put at the interface by hand. The potentials have no explicit long-range electrostatics. PET-MAD's energies favour large dipoles more than r²SCAN's do, so it probably exaggerates differences between layers. The slab's free faces can set its gap. The melt's height is fixed by an assumed volume for each oxide, which the added thickness mostly repeats.", "note": "This is one small glass. Its step scatters from glass to glass by 0.6 to 1.2 V, depending on the layer, so only the mean of many is a prediction. A state's shares are of its weight inside VASP's PAW spheres, and another division would give other shares.", "zero_of_the_shifts": "The blank only adds HfO₂ to HfO₂, which should shift nothing, yet its vacuum step lies 0.26 ± 0.05 V from that of the stack with no layer, for an unknown cause. So the zero of these shifts is unsure by about that much, and those from the blank were mostly more negative than the measured ones. This layer's mean shift is negative from the blank and positive from the stack with no layer, so the calculation doesn't show which way it moves a threshold.", "threshold_shift_of_all_cells_V": {"mean": -0.244, "standard_error": 0.07, "cells": 128, "mean_from_the_stack_with_no_layer": 0.021}, "r2SCAN": {"vacuum_step_hafnia_less_silica_eV": -2.887, "slab_gap_eV": 2.745, "highest_filled_state_shares": {"O": 0.98, "Si": 0.01, "Hf": 0.0, "Gd": 0.01, "Zr": 0.0}, "lowest_empty_state_shares": {"O": 0.14, "Si": 0.0, "Hf": 0.86, "Gd": 0.0, "Zr": 0.0}, "threshold_shift_V": 1.096, "largest_force_left_eV_per_angstrom": 0.566, "dopants": {"Gd": {"effective_coordination_number": 5.93, "oxygen_bond_angstrom": 2.315, "share_of_its_oxygens_on_Si": 0.56, "share_of_its_oxygens_on_Hf": 0.53}, "Zr": {"effective_coordination_number": 6.1, "oxygen_bond_angstrom": 2.124, "share_of_its_oxygens_on_Si": 0.38, "share_of_its_oxygens_on_Hf": 0.54}}, "Si_O_Si_bridges": 40, "oxygens_on_one_Si": 16, "O_O_bonds": 0}, "structure_from_the_learned_potentials": {"cell_angstrom": [10.5, 10.5, 29.0], "elements": "O O Si O Si O Si O O O O Si O Si O O Si O O O O O O Si O O O O Si O O O Si Si Si O O Si O O Si O Si O O Si Si O O Si O Si Si O Si Si O O O O O O O O O O O Si O O Si Si Hf O O Hf O Hf Hf O O O O O O Hf O Hf O O O O O Hf Hf O Hf Hf O O Hf Hf O O Hf Hf Hf O O Hf O Hf O O O O O O Hf Hf O O O Hf O Hf O O O O O O O O O O O O Hf O O O Hf Hf Gd O O O Gd O O O O O Zr O O O Zr Gd Gd Gd Gd O O", "tags": "111000110001001010101111110011110111101001001100010100001011100110110101222222112212222211212222122111211211212111222212121211211121111121121121111111111111111111111", "positions_angstrom": [[5.863, 2.064, 9.531], [2.811, 5.52, 10.174], [10.2, 9.307, 13.178], [10.055, 2.446, 9.03], [4.059, 4.326, 6.08], [10.076, 6.903, 7.872], [1.323, 5.858, 10.725], [0.883, 2.213, 11.494], [9.13, 8.247, 5.993], [6.52, 6.773, 7.835], [8.006, 0.011, 5.925], [4.624, 9.109, 10.485], [5.602, 4.932, 6.014], [1.937, 6.441, 5.772], [1.072, 7.242, 9.854], [5.473, 0.71, 6.663], [7.019, 3.214, 12.303], [7.048, 4.171, 8.067], [7.68, 9.606, 12.148], [9.766, 10.467, 7.778], [8.848, 0.3, 10.176], [5.585, 7.889, 9.987], [3.601, 1.285, 10.634], [2.964, 0.409, 9.271], [4.886, 4.321, 9.682], [9.089, 8.756, 14.212], [3.003, 5.303, 5.234], [2.064, 6.485, 7.398], [8.116, 5.102, 14.462], [5.621, 2.316, 12.143], [2.175, 3.211, 9.347], [3.472, 8.985, 11.556], [3.913, 1.186, 6.507], [8.611, 9.349, 10.847], [6.328, 3.625, 9.45], [5.969, 9.969, 14.643], [1.268, 5.954, 12.38], [9.46, 9.825, 6.288], [7.285, 3.803, 10.794], [7.665, 1.368, 8.12], [1.809, 9.397, 6.03], [8.138, 8.152, 9.838], [6.841, 5.403, 7.012], [6.835, 9.361, 8.039], [10.021, 8.95, 11.598], [0.711, 3.033, 10.126], [6.793, 7.977, 8.894], [0.389, 10.054, 5.504], [3.007, 0.001, 5.797], [4.498, 0.129, 14.996], [3.948, 2.685, 5.788], [3.329, 4.355, 9.171], [1.074, 7.456, 8.233], [0.328, 6.162, 5.467], [9.141, 1.09, 8.794], [9.542, 6.713, 6.345], [8.267, 3.924, 15.595], [3.537, 4.511, 7.561], [3.28, 10.28, 14.002], [5.658, 10.344, 10.944], [0.306, 4.633, 10.359], [3.166, 1.264, 7.952], [1.465, 8.93, 7.592], [1.304, 4.066, 14.533], [3.976, 9.656, 9.074], [2.218, 7.992, 5.268], [7.731, 6.476, 15.223], [5.223, 1.382, 10.841], [8.254, 5.712, 6.232], [1.535, 0.077, 9.831], [6.946, 0.243, 7.169], [0.756, 5.484, 13.87], [9.78, 8.794, 23.328], [2.777, 2.297, 21.76], [8.026, 4.701, 23.755], [8.029, 0.887, 22.24], [9.775, 2.299, 21.757], [4.528, 0.887, 22.243], [4.499, 5.028, 18.08], [5.823, 8.89, 17.937], [2.777, 7.545, 21.743], [1.029, 9.939, 23.76], [8.062, 8.997, 16.695], [8.032, 9.943, 23.761], [9.779, 5.018, 21.94], [6.279, 8.796, 23.332], [6.277, 10.272, 21.951], [1.03, 6.132, 22.223], [4.561, 6.362, 20.046], [2.424, 3.857, 17.905], [4.525, 9.942, 23.766], [0.985, 6.689, 20.029], [9.784, 7.545, 21.74], [2.779, 3.55, 23.341], [6.278, 3.554, 23.336], [8.026, 2.257, 23.712], [2.728, 2.52, 19.61], [9.777, 3.551, 23.339], [9.78, 10.272, 21.945], [2.79, 6.32, 18.148], [2.499, 8.524, 14.932], [6.327, 2.415, 19.628], [4.53, 2.255, 23.716], [4.52, 3.626, 19.535], [6.179, 7.7, 19.566], [1.029, 0.886, 22.239], [9.789, 2.452, 19.636], [8.059, 3.684, 19.958], [1.028, 7.496, 23.699], [9.599, 7.778, 19.642], [1.029, 4.695, 23.757], [0.997, 5.144, 18.565], [6.308, 1.067, 18.006], [0.981, 1.561, 16.062], [6.279, 5.018, 21.935], [8.031, 7.503, 23.694], [6.274, 2.298, 21.756], [2.78, 5.015, 21.943], [2.913, 7.672, 19.668], [8.029, 6.136, 22.221], [6.258, 6.279, 17.973], [4.53, 4.699, 23.757], [1.038, 1.217, 19.954], [2.778, 8.794, 23.331], [1.055, 3.817, 20.038], [8.074, 5.007, 18.451], [1.024, 2.252, 23.713], [4.546, 8.897, 20.019], [3.962, 9.894, 16.359], [8.002, 6.376, 20.018], [6.28, 7.548, 21.742], [9.842, 3.956, 18.139], [9.666, 1.156, 18.046], [7.879, 8.916, 19.649], [4.521, 1.16, 20.066], [8.024, 1.15, 20.063], [4.532, 7.502, 23.694], [6.581, 3.712, 18.0], [8.085, 10.328, 18.136], [2.778, 10.27, 21.947], [4.597, 4.152, 16.345], [2.454, 9.335, 18.655], [4.529, 6.134, 22.222], [1.043, 0.188, 17.644], [6.088, 7.909, 15.931], [1.015, 6.731, 14.924], [4.618, 1.725, 15.224], [8.13, 1.204, 15.58], [9.778, 7.826, 16.08], [9.997, 0.427, 13.464], [10.157, 9.237, 18.47], [1.243, 8.944, 13.368], [9.611, 5.188, 13.775], [7.99, 2.132, 13.056], [7.801, 0.121, 13.822], [4.106, 7.46, 15.221], [1.094, 9.184, 16.25], [2.879, 1.31, 17.958], [4.356, 10.262, 18.442], [9.91, 2.369, 14.712], [2.761, 2.906, 15.909], [1.954, 0.182, 11.916], [6.477, 2.636, 16.104], [9.738, 6.473, 18.019], [7.026, 4.504, 13.354]]}, "structure_after_r2SCAN": {"cell_angstrom": [10.5, 10.5, 29.0], "elements": "O O Si O Si O Si O O O O Si O Si O O Si O O O O O O Si O O O O Si O O O Si Si Si O O Si O O Si O Si O O Si Si O O Si O Si Si O Si Si O O O O O O O O O O O Si O O Si Si Hf O O Hf O Hf Hf O O O O O O Hf O Hf O O O O O Hf Hf O Hf Hf O O Hf Hf O O Hf Hf Hf O O Hf O Hf O O O O O O Hf Hf O O O Hf O Hf O O O O O O O O O O O O Hf O O O Hf Hf Gd O O O Gd O O O O O Zr O O O Zr Gd Gd Gd Gd O O", "tags": "111000110001001010101111110011110111101001001100010100001011100110110101222222112212222211212222122111211211212111222212121211211121111121121121111111111111111111111", "positions_angstrom": [[5.831, 2.013, 9.504], [2.808, 5.512, 10.124], [10.266, 9.017, 12.872], [10.055, 2.446, 9.03], [4.059, 4.326, 6.08], [10.076, 6.903, 7.872], [1.315, 5.862, 10.63], [0.708, 2.316, 11.613], [9.13, 8.247, 5.993], [6.52, 6.773, 7.835], [8.006, 0.011, 5.925], [4.586, 9.024, 10.44], [5.602, 4.932, 6.014], [1.937, 6.441, 5.772], [1.089, 7.271, 9.843], [5.473, 0.71, 6.663], [7.089, 3.037, 12.199], [7.048, 4.171, 8.067], [7.73, 9.58, 12.144], [9.766, 10.467, 7.778], [8.81, 0.343, 10.18], [5.563, 7.828, 9.955], [3.598, 1.202, 10.638], [2.96, 0.389, 9.235], [4.874, 4.261, 9.695], [9.212, 8.395, 13.867], [3.003, 5.303, 5.234], [2.064, 6.485, 7.398], [8.106, 5.104, 14.334], [5.671, 2.187, 12.12], [2.183, 3.168, 9.448], [3.419, 8.874, 11.49], [3.913, 1.186, 6.507], [8.568, 9.372, 10.786], [6.314, 3.575, 9.412], [5.96, 9.906, 14.282], [1.236, 5.951, 12.264], [9.46, 9.825, 6.288], [7.294, 3.746, 10.747], [7.665, 1.368, 8.12], [1.809, 9.397, 6.03], [8.116, 8.142, 9.828], [6.841, 5.403, 7.012], [6.835, 9.361, 8.039], [10.042, 8.878, 11.307], [0.667, 3.047, 10.133], [6.793, 7.977, 8.894], [0.389, 10.054, 5.504], [3.007, 0.001, 5.797], [4.511, 0.037, 14.647], [3.948, 2.685, 5.788], [3.331, 4.318, 9.163], [1.074, 7.456, 8.233], [0.328, 6.162, 5.467], [9.141, 1.09, 8.794], [9.542, 6.713, 6.345], [8.201, 4.233, 15.723], [3.537, 4.511, 7.561], [3.231, 10.23, 13.727], [5.646, 10.242, 10.886], [0.276, 4.655, 10.271], [3.166, 1.264, 7.952], [1.465, 8.93, 7.592], [1.345, 3.946, 14.164], [3.916, 9.598, 9.046], [2.218, 7.992, 5.268], [7.653, 6.551, 14.809], [5.232, 1.284, 10.807], [8.254, 5.712, 6.232], [1.475, 0.182, 9.729], [6.946, 0.243, 7.169], [0.754, 5.399, 13.697], [9.757, 8.737, 22.808], [2.753, 2.24, 21.239], [8.002, 4.644, 23.235], [8.006, 0.83, 21.72], [9.751, 2.242, 21.236], [4.504, 0.83, 21.723], [4.492, 4.98, 17.629], [6.064, 9.056, 17.535], [2.754, 7.488, 21.223], [1.005, 9.882, 23.24], [8.112, 9.21, 15.956], [8.008, 9.886, 23.241], [9.755, 4.96, 21.42], [6.256, 8.739, 22.812], [6.254, 10.215, 21.43], [1.007, 6.076, 21.703], [4.553, 6.31, 19.563], [2.45, 3.807, 17.494], [4.502, 9.885, 23.245], [0.98, 6.608, 19.554], [9.76, 7.488, 21.22], [2.756, 3.493, 22.821], [6.254, 3.496, 22.816], [8.003, 2.2, 23.192], [2.714, 2.465, 19.135], [9.753, 3.494, 22.818], [9.756, 10.214, 21.424], [2.766, 6.277, 17.668], [2.555, 8.374, 14.538], [6.283, 2.428, 19.141], [4.506, 2.198, 23.196], [4.467, 3.566, 19.113], [6.228, 7.664, 19.064], [1.005, 0.829, 21.718], [9.768, 2.344, 19.142], [8.058, 3.572, 19.372], [1.005, 7.44, 23.178], [9.581, 7.668, 19.15], [1.005, 4.638, 23.236], [1.004, 5.049, 18.126], [6.266, 1.133, 17.526], [0.95, 1.455, 15.623], [6.255, 4.961, 21.415], [8.008, 7.446, 23.174], [6.25, 2.241, 21.236], [2.757, 4.958, 21.422], [2.896, 7.605, 19.158], [8.006, 6.079, 21.701], [6.156, 6.36, 17.454], [4.506, 4.642, 23.237], [1.034, 1.139, 19.485], [2.755, 8.737, 22.811], [1.074, 3.743, 19.599], [8.122, 4.868, 17.834], [1.001, 2.195, 23.193], [4.556, 8.797, 19.457], [4.046, 9.677, 15.975], [7.971, 6.308, 19.494], [6.257, 7.491, 21.222], [9.913, 3.824, 17.713], [9.653, 0.981, 17.653], [7.95, 8.86, 19.114], [4.497, 1.097, 19.593], [7.957, 1.085, 19.571], [4.509, 7.445, 23.174], [6.42, 3.788, 17.595], [7.935, 10.354, 17.594], [2.755, 10.213, 21.427], [4.546, 4.17, 15.874], [2.446, 9.303, 18.232], [4.506, 6.077, 21.701], [1.029, 0.118, 17.178], [5.98, 7.826, 15.556], [1.048, 6.557, 14.811], [4.602, 1.612, 14.934], [8.149, 1.312, 15.313], [9.901, 7.781, 15.829], [10.152, 0.12, 13.274], [10.208, 9.006, 17.875], [1.3, 8.628, 13.02], [9.602, 5.004, 13.648], [8.178, 2.013, 12.798], [7.994, -0.242, 13.983], [4.095, 7.252, 14.773], [1.203, 9.144, 15.808], [2.873, 1.248, 17.48], [4.355, 10.222, 17.992], [10.161, 2.271, 13.853], [2.762, 2.814, 15.515], [1.842, 0.093, 11.81], [6.428, 2.728, 15.588], [9.718, 6.322, 17.579], [7.031, 4.221, 13.413]]}, "run_times": ["melt and quench of 2 cells with the learned potential PET-MAD, 64 runs (165 atoms): 2,067 to 12,737 s each on 4 vCPUs (AMD EPYC, Intel Xeon).", "r²SCAN relaxation in VASP, 128 runs (165 atoms): 1,001 to 4,158 s each on 16 vCPUs (AMD EPYC, Intel Xeon).", "HSE06 single point in VASP, 4 runs (165 atoms): 1,374 to 1,859 s each on 16 vCPUs (AMD EPYC, Intel Xeon)."]}